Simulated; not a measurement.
{"formula": "SrCa2F6", "space_group": "I4/mmm", "property": "lattice thermal conductivity", "of": {"temperature_K": 300}, "method": {"name": "the phonons' Boltzmann equation with three-phonon, four-phonon and isotope scattering, and wave-like tunnelling between branches, on forces from r²SCAN", "program": "The DFT code, phono3py 4.13 and FourPhonon 1.3, with our own scripts for the force constants", "known_error": "In our test of r²SCAN near 300 K on 44 crystals that are bonded in three dimensions, it lay typically 13% above single crystals' measured values and 50% above polycrystals', and one in ten was off by a factor of 2."}, "notes": ["Sr and Ca are ordered here on sites with like surroundings, over which a real sample may mix them at random. The conductivity is the ordered model's. Scattering by disorder is left out, so the disordered alloy's may be several times lower, above all where it mixes unlike masses.", "The conductivity is a mean over directions, for the perfect lattice as it is at 0 K, whether or not that survives to this temperature.", "The force constants were fitted to the forces in 86 randomly displaced supercells, with Born charges found by perturbation theory with r²SCAN.", "The strongest bonds set the cubic forces' share, which says little of a loosely held atom.", "The carriers' medians are weighted by the heat that each mode carries, and that of the free path needn't be the product of the other two. These medians follow whichever modes still carry the heat, so more scattering can raise them.", "Branches are counted from the lowest at each wavevector.", "The phonons' mesh has 1,014 wavevectors, and a listed mode's share of the heat is that of all its equivalent wavevectors together. The modes nearest Γ also stand for the longer waves that the mesh misses, so their shares, and those of the lowest frequencies, depend on the mesh.", "Tunnelling between branches is in the conductivity, and is left out of the shares of the heat and of the medians.", "An element's sites are numbered in the order in which the structure lists them.", "Wavevectors q are in the reciprocal axes of the conventional cell.", "The remaining notes are on the crystal's structure and ground state.", "The gap of a halide in r²SCAN is typically 25 to 35% too narrow, by our tests."], "values": {"conductivity_W_per_m_K": 5.7, "conductivity_by_axis_W_per_m_K": {"a": 6.4, "b": 6.4, "c": 4.2}, "isotopically_pure_conductivity_W_per_m_K": 5.7, "conductivity_in_100_nm_grains_W_per_m_K": 4.4, "conductivity_by_axis_within_one_100_nm_grain_W_per_m_K": {"a": 5.0, "b": 5.0, "c": 3.1}, "frequency_below_which_heat_is_carried_in_100_nm_grains_cm-1": {"50%": 111, "90%": 258}, "percent_of_heat_by_the_lowest_three_branches_in_100_nm_grains": 54, "lattice_thermal_diffusivity_mm2_per_s": 2.2, "isochoric_heat_capacity_MJ_per_m3_K": 2.56, "heat_carriers": {"median_free_path_nm": 12, "median_speed_km_per_s": 3.1, "median_lifetime_ps": 4.2, "percent_of_heat_capacity_that_carries_half_the_heat": 1.8}, "frequency_below_which_heat_is_carried_cm-1": {"50%": 86, "90%": 244}, "percent_of_heat_by_frequency_cm-1": {"0 to 50": 28, "50 to 100": 29, "100 to 150": 15, "150 to 200": 11, "200 to 250": 8, "250 to 300": 7, "over 300": 2}, "percent_of_heat_by_branch": {"1": 15, "2": 29, "3": 20, "4": 4, "5": 5, "6": 2, "7 to 27": 25}, "modes_that_carry_the_most_heat": [{"branch": 2, "at": "q = (1/13, 0, 0)", "equivalent_wavevectors": 4, "frequency_cm-1": 25, "speed_km_per_s": 3.7, "lifetime_ps": 100, "percent_of_heat": 6.6}, {"branch": 2, "at": "q = (1/13, 0, 1/3)", "equivalent_wavevectors": 8, "frequency_cm-1": 34, "speed_km_per_s": 3.6, "lifetime_ps": 31, "percent_of_heat": 3.1}, {"branch": 3, "at": "q = (0, 0, 1/3)", "equivalent_wavevectors": 2, "frequency_cm-1": 44, "speed_km_per_s": 6.5, "lifetime_ps": 28, "percent_of_heat": 2.8}, {"branch": 3, "at": "q = (1/13, 0, 0)", "equivalent_wavevectors": 4, "frequency_cm-1": 39, "speed_km_per_s": 5.9, "lifetime_ps": 18, "percent_of_heat": 2.8}, {"branch": 2, "at": "q = (1/13, 1/13, 1/3)", "equivalent_wavevectors": 8, "frequency_cm-1": 42, "speed_km_per_s": 3.7, "lifetime_ps": 27, "percent_of_heat": 2.5}, {"branch": 3, "at": "q = (1/13, 1/13, 0)", "equivalent_wavevectors": 4, "frequency_cm-1": 59, "speed_km_per_s": 6.1, "lifetime_ps": 16, "percent_of_heat": 2.4}, {"branch": 3, "at": "q = (1/13, 0, 1/3)", "equivalent_wavevectors": 8, "frequency_cm-1": 55, "speed_km_per_s": 5.8, "lifetime_ps": 8.8, "percent_of_heat": 2.4}, {"branch": 1, "at": "q = (1/13, 0, 1/3)", "equivalent_wavevectors": 8, "frequency_cm-1": 32, "speed_km_per_s": 3.4, "lifetime_ps": 23, "percent_of_heat": 2.0}], "heat_capacity_weighted_anharmonic_linewidth_percent_of_frequency": 3.0, "cubic_forces_at_classical_thermal_displacements_percent_of_harmonic": 19, "four_phonon_percent_of_heat_carrying_phonons_scattering": 10, "tunnelling_percent_of_conductivity": 9}, "structure": {"cell": {"a": 3.923, "c": 16.751}, "sites": [["Sr", "2a", 0, 0, 0], ["Ca", "4e", 0, 0, 0.3302], ["F", "4d", 0, 0.5, 0.25], ["F", "8g", 0, 0.5, 0.0892]], "relaxed_in": "r²SCAN", "starting_structure": "a calculated one from the Alexandria database"}, "ground_state": {"method": "r²SCAN", "program": "dft", "energy_above_hull_meV_per_atom": 14, "magnetic_order": "none"}, "notes_on_the_results": {"notes": ["The conductivity would be 11% higher without four-phonon scattering, and 1% lower in the relaxation-time approximation.", "Our own correction for the longest sound waves, which phono3py's mesh samples poorly, gives 10% of the conductivity.", "The grains' walls are taken to scatter every phonon. The conductivity in grains includes 0.53 W/(m K) of tunnelling, which was calculated again with the walls' scattering added to the modes' widths. The values by axis within one grain include tunnelling.", "Tunnelling isn't calculated again for the mean values without four-phonon scattering and with one isotope of each element, but is held at 0.53 W/(m K).", "By the fitted force constants, the lowest optical mode at Γ is 106 cm⁻¹, moving the atoms mostly perpendicular to c, with 41% of its kinetic energy on F (34% on F1), 38% on Sr and 21% on Ca; and the lowest mode of the waves that double the cell, at the zone-boundary point q = (0, 0, 1), is 54 cm⁻¹, moving the atoms mostly perpendicular to c, with 56% of its kinetic energy on Sr and 35% on F (35% on F2). A mode can be low because its atoms are heavy, so these shares needn't show which atom is held most loosely.", "A separate calculation of its harmonic spectrum, by frozen waves, found no imaginary mode at its own wavevectors."]}, "run_times": {"this_property": ["Drawing of randomly displaced supercells: 1 s on 4 vCPUs (AMD EPYC).", "r²SCAN single point, 88 runs: from 10 s (27 atoms, 12 k-points) to 26 s (45 atoms, 8 k-points) on 4 vCPUs (AMD EPYC), summing to 28 min.", "r²SCAN single point, 2 runs (45 atoms, 20 k-points): 15 s each on 16 vCPUs (AMD EPYC).", "r²SCAN DFPT permittivity and Born charges with their ground state (9 atoms, 64 k-points, further k-points of its own for the field's response): 15 s on 4 vCPUs (AMD EPYC).", "phono3py and FourPhonon, phonon Boltzmann transport with three-phonon scattering and randomly sampled four-phonon processes, after a fit of force constants to given forces (9 atoms, 1,014 three-phonon q-points): 4.1 min on 16 vCPUs (AMD EPYC).", "Together these used 3.1 vCPU-hours."]}}